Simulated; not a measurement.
{"material": "amorphous Si₄₂Y₄₁Ti₉Sc₈ oxynitride with 23% N", "family": "silicate, aluminate and oxynitride glasses", "design": {"Al": 0, "Mg": 0, "Sr": 0, "La": 0, "Y": 41, "Sc": 8, "Ta": 0, "Ti": 9, "nitrogen": 23}, "nominal_atomic_percent": {"Si": 16.32, "Y": 15.93, "Ti": 3.5, "Sc": 3.11, "O": 47.09, "N": 14.06}, "method": "A learned potential (a NEP fitted to r²SCAN) cooled 16 melts of about 399 atoms from 3751 K at 7 K/ps in LAMMPS. Anions were kept from pairing in the melts, and any percentage of N in the name is of the anions. The densities and neighbours are the potential's, at 300 K, over the 16 that stayed amorphous. The mean coordination counts the anions around a cation, which lie within 2.75 Å of Sc, 2.1 Å of Si, 2.55 Å of Ti and 3 Å of Y, or 0.1 Å more for nitrogen. The neighbours are counted in the same way. The rest are means over small cells, which the potential quenched faster. r²SCAN in the DFT code relaxed the atoms without spin, in a cell whose volume the potential had set, and HSE06 was run on the result. A gap lies between a cell's highest filled and lowest empty levels at Γ, so tail and defect states count. The formation energy is from the elements' crystals and O₂ and N₂ molecules, with no correction. The quench is many orders of magnitude faster than any real melt's, and the glass has no hydrogen or pores, so a deposited film may be denser or lighter. This composition may crystallise, unmix or lose nitrogen when it is really melted.", "check_against_measurements": {"summary": "This method's density was compared with 56 measurements on bulk silicate, aluminate and oxynitride glasses, of which 23 were new after the potential's last refit. It was 4% low on average and 11% low at worst, in the only glass with Ta, and a change between two glasses was off by 3.7% (root mean square). Only one glass had Ti, and every one with nitrogen also had Mg, Sr, Sc, Y or La. The number density is the same quantity over the known mean mass, so it has the same errors. No deposited film was compared, and nor was any gap, formation energy or coordination number.", "properties": {"density": {"bar": "met", "least_change_taken_as_resolved": "8%"}, "number density": {"bar": "met", "least_change_taken_as_resolved": "8%"}}}, "density_g_per_cm3": {"mean": 3.969, "standard_error": 0.012}, "atoms_per_nm3": {"mean": 76.307, "standard_error": 0.222}, "mean_coordination": {"mean": 5.332, "standard_error": 0.015}, "formation_energy_ev_per_atom": {"mean": -2.913, "standard_error": 0.011}, "r2scan_gap_ev": {"mean": 2.771, "standard_error": 0.12}, "hse06_gap_ev": {"mean": 3.876, "standard_error": 0.11}, "each_glass_density_g_per_cm3": [4.025, 3.886, 3.985, 3.969, 3.911, 4.039, 3.913, 3.992, 4.008, 4.004, 3.96, 3.987, 3.976, 3.883, 4.026, 3.932], "neighbours": {"Sc": {"O": {"number": 4.744, "distance_angstrom": 2.173}, "N": {"number": 1.111, "distance_angstrom": 2.273}}, "Si": {"O": {"number": 2.534, "distance_angstrom": 1.652}, "N": {"number": 1.468, "distance_angstrom": 1.716}}, "Ti": {"O": {"number": 3.272, "distance_angstrom": 1.981}, "N": {"number": 1.719, "distance_angstrom": 1.988}}, "Y": {"O": {"number": 5.461, "distance_angstrom": 2.373}, "N": {"number": 1.205, "distance_angstrom": 2.509}}}, "small_cells": {"asked": 6, "relaxed": 6, "with_hse06": 6, "whose_relaxation_ended_early": 0, "with_crystalline_order": 0}, "run_times": ["a learned potential's quench at 7 K/ps in LAMMPS, 4 melts to a run, 4 runs (399 atoms): 2,238 to 3,639 s each on 4 vCPUs (AMD EPYC, Intel Xeon).", "a learned potential's quench of 6 small cells in LAMMPS (80 atoms): 216 s on 4 vCPUs (AMD EPYC).", "r²SCAN relaxation, 6 runs (80 to 82 atoms): 39 to 154 s each on 16 vCPUs (AMD EPYC, Intel Xeon).", "r²SCAN single point, 6 runs (80 to 82 atoms): 8 to 14 s each on 16 vCPUs (Intel Xeon).", "HSE06 single point, 6 runs (80 to 82 atoms): 16 to 37 s each on 16 vCPUs (Intel Xeon)."]}